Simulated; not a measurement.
{"formula": "C18H18O2", "space_group": "P-1", "property": "refractive index and optical absorption", "method": {"name": "r²SCAN+rVV10 by independent particles, moved to HSE06's gap, without excitons, local fields, phonons or spin–orbit coupling", "program": "dft", "known_error": "In our tests on three crystals of molecules or rare-gas atoms the refractive index was 6 to 9% too high, partly because their relaxed cells are denser than the measured ones."}, "notes": ["Local fields, which are strong in a molecule or a molecular ion, would lower the index most along its bonds, and can halve the birefringence, though they hardly changed a carbonate's.", "The onsets rest on HSE06's gap, which is too narrow in such crystals, and leave out excitons, which lower a real edge and so take back much of that error, or reverse it. In our two tests, that gap lay 0.3 and 0.4 eV above the measured edge of absorption.", "Coordinates of k are in the reciprocal axes of the conventional cell.", "The remaining notes are on the crystal's structure and ground state.", "In a crystal of molecules, the gap in r²SCAN+rVV10 was typically 35 to 45% narrower than by G₀W₀ in our tests."], "values": {"refractive_index_at_long_wavelengths": 1.75, "electronic_permittivity": 3.07, "refractive_index_at_589_nm": 1.79, "refractive_index_at_589_nm_by_polarisation": {"at 24° from b": 1.54, "at 30° from a": 1.86, "at 9° from c": 1.95}, "birefringence_at_long_wavelengths": 0.367, "birefringence_at_589_nm": 0.412, "abbe_number": 26, "onset_of_direct_absorption_at_1_per_μm_eV": 4.66, "onset_above_band_gap_eV": 0.23, "onset_of_direct_absorption_at_10_per_μm_eV": 4.9, "direct_absorption_at_589_nm_per_μm": 0, "efficiency_of_an_ideal_solar_cell_0.5_μm_thick_by_direct_absorption_percent": 0.0}, "structure": {"cell": {"a": 5.681, "b": 7.368, "c": 8.149, "alpha": 94.88, "beta": 104.74, "gamma": 94.34}, "sites": [["C", "2i", 0.0112, 0.2168, 0.2317], ["C", "2i", 0.0376, 0.7562, 0.4814], ["C", "2i", 0.053, 0.2988, 0.7061], ["C", "2i", 0.1033, 0.2766, 0.4042], ["C", "2i", 0.2212, 0.8768, 0.8283], ["C", "2i", 0.2722, 0.8476, 0.5438], ["C", "2i", 0.3065, 0.3968, 0.7752], ["C", "2i", 0.3641, 0.9083, 0.7159], ["C", "2i", 0.3765, 0.4437, 0.9675], ["H", "2i", 0.1171, 0.2446, 0.142], ["H", "2i", 0.2346, 0.5166, 1.0053], ["H", "2i", 0.2849, 0.3492, 0.449], ["H", "2i", 0.2894, 0.9222, 0.9634], ["H", "2i", 0.3154, 0.5211, 0.7108], ["H", "2i", 0.3793, 0.8704, 0.4536], ["H", "2i", 0.3828, 0.3162, 0.0277], ["H", "2i", 0.4388, 0.3126, 0.7368], ["H", "2i", 0.4533, 0.0203, 0.2385], ["O", "2i", 0.0767, 0.7363, 0.1995]], "relaxed_in": "r²SCAN+rVV10", "starting_structure": "a measured one from the Crystallography Open Database"}, "ground_state": {"method": "r²SCAN+rVV10", "program": "dft", "energy_above_hull_meV_per_atom": 152, "magnetic_order": "none"}, "notes_on_the_results": {"notes": ["Every transition is moved up by 1.15 eV, which makes the least direct gap 4.44 eV, as in HSE06. That is also its band gap, to within 0.02 eV.", "The transition across r²SCAN+rVV10's least direct gap, at the zone-boundary point k = (0.5, −0.5, 0), is forbidden or nearly so: its Kane energy 2|p|²/m is under 0.01 eV. The first transition at that point whose mean Kane energy is 1 eV or more lies 0.55 eV higher.", "Some polarisation reaches 1 per μm at 4.50 eV, and at 4.97 eV all of them do, a spread of 0.48 eV. The first polarisation lies at 36° from a and the last at 38° from b, 61° apart. In between, the strongest absorption falls back to 1.2 per μm, at 4.59 eV.", "Up to 11 eV, the mean ε₂, smoothed by 0.1 eV, has peaks of 4.6 at 5.5 eV, 4.7 at 6.4 eV, 3.0 at 6.9 eV and 1.6 at 7.8 eV.", "The remaining notes are on the crystal's structure and ground state.", "Its volume ends 6% smaller than in the measured structure from which it began. The calculation leaves out thermal and zero-point expansion."]}, "run_times": {"this_property": ["HSE06 single point with band energies (38 atoms, 20 k-points, bands at 8 k-points): 17 s on 16 vCPUs (AMD EPYC).", "r²SCAN+rVV10 single point with independent-particle optics (38 atoms, 60 k-points, 136 bands, k·p interpolation between the k-points): 24 s on 16 vCPUs (AMD EPYC).", "r²SCAN+rVV10 single point with independent-particle optics (38 atoms, 60 k-points, 1 k-point for the optics, 52 empty bands): 17 s on 16 vCPUs (AMD EPYC).", "Together these used 15 vCPU-minutes."]}}